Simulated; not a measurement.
{"formula": "EuY2Se4", "space_group": "Pnma", "property": "magnetic ground state among collinear orders", "method": {"name": "r²SCAN+rVV10", "program": "dft", "known_error": "On compounds whose moments are Eu's in our tests, it told rightly whether a magnet has a net moment or is an antiferromagnet in 40 of 65, gave a net moment to 25 of the 51 antiferromagnets, and gave moments to all 6 that have no magnetic order. Its competing phases and elements may have used any of our builds. Put on one zero, their energies agreed within 0.13 meV per atom in nine of ten, but about one magnetic run in fifty ended in another state."}, "notes": ["The moments are spins alone, and a site's is that within a sphere whose radius is about 0.4 of its atom's shortest bond.", "r²SCAN can make the volume of a compound of divalent Eu 5% too small.", "r²SCAN puts europium's filled 4f states too high, so the real gap may be much wider than r²SCAN's."], "caution": "Some of these results are doubtful; see the notes after them.", "structure": {"cell": {"a": 12.409, "b": 4.105, "c": 14.817}, "sites": [["Eu", "4c", 0.2419, 0.25, 0.1645], ["Y", "4c", 0.0656, 0.25, 0.3893], ["Y", "4c", 0.0832, 0.25, 0.9021], ["Se", "4c", 0.091, 0.25, 0.5793], ["Se", "4c", 0.2933, 0.25, 0.8223], ["Se", "4c", 0.3668, 0.25, 0.5312], ["Se", "4c", 0.475, 0.25, 0.2845]], "relaxed_in": "r²SCAN+rVV10", "starting_structure": "a calculated one from the Materials Project"}, "values": {"magnetic_order": "antiferromagnetic", "kind_of_order_is_decided_in_this_method": false, "net_moment_μB_per_formula_unit": 0.0, "site_moments_μB": {"Eu": [6.87, -6.87]}, "list_of_orders": [{"order": "the ground state's order (spins opposed in all of the Eu–Eu pairs at 6.70 Å and none at 7.69 Å)", "energy_meV_per_magnetic_atom": -0.5}, {"order": "spins opposed in all of the Eu–Eu pairs at 6.70 Å and half at 7.69 Å", "energy_meV_per_magnetic_atom": -0.4}, {"order": "spins opposed in half of the Eu–Eu pairs at 6.70 Å and none at 7.69 Å", "energy_meV_per_magnetic_atom": -0.3}, {"order": "spins opposed in all of the Eu–Eu pairs at 6.70 Å and all at 7.69 Å", "energy_meV_per_magnetic_atom": -0.2}, {"order": "parallel spins", "energy_meV_per_magnetic_atom": 0}]}, "ground_state": {"method": "r²SCAN+rVV10", "program": "dft", "energy_above_hull_meV_per_atom": 0}, "notes_on_the_results": {"notes": ["By their coarse meshes of k-points, the list's energies can be several meV off.", "The lowest orders that were compared lie within 1 meV per magnetic atom of each other, so in this method the crystal would order only below about 10 K, if at all, unless other pairs of spins couple more strongly.", "Learned potentials relaxed some other structures of this formula and put them higher, and DFT didn't calculate them, so one may still be lower.", "The magnetic order is undecided, since the lowest states are too close to rank with confidence. One of them has a net moment of 7.0 μB per formula unit, and the values are for another. Spins are parallel out to 4.10 Å, and opposed in all of the Eu–Eu pairs at 6.70 Å and in none at 7.69 Å. The spins form alternating (100) layers, 6.2 Å apart. The pairs that Se bridges at over 140° are Eu–Se–Eu at 6.70 Å (161°), all opposed.", "This is the lowest state found from 12 collinear starts. The list's distances and energies, per Eu, are from rougher runs with fewer k-points, on the structure relaxed from parallel spins. With the full k-points, and relaxed only where that promised a gain, this state lies 0.5 meV per Eu below parallel spins. Relaxing this order promised next to no gain, so its structure is the one to which the parallel start relaxed. The list leaves out further states, from −0.1 up."]}}